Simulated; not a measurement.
{"formula": "LiRhIn2", "space_group": "Fm-3m", "property": "orbital make-up of the electronic states", "method": {"name": "r²SCAN, with Löwdin's projections of the states", "program": "our DFT code", "known_error": "In our tests on 61 crystals, our DFT code and VASP agreed within 0.05 eV on a centre and 1 point on a share nine times in ten, but another choice of orbitals often changes a share by 10 to 60% of itself, and typically moves a centre by 0.1 eV, or by 0.3 for an early metal's d and 0.7 for a metal's p."}, "notes": ["Our DFT code projects the states on free atoms' orbitals, made orthogonal by Löwdin's method, and our own script averages over energy, so counts and shares are approximate.", "A shell's centre is the mean energy of the middle 80% of its filled states, over all its element's atoms, and its marks are the means around their 10% and 90% points. Its count includes its share of the bonds, so a formally empty shell has one too.", "Energies are from the Fermi level, and states are counted down to −12 eV, or −17 for In 5s and In 5p. A shell may have gaps between its marks, so its centre is a mean and needn't be a level. Weight in a distant band can pull a mark far out, and the centre too.", "Densities of states are of both spins, and are converged to about 5%, except beside narrow peaks and in dips. Those at the Fermi level are averaged over about 0.1 eV, so beside a steep edge they take in its tail.", "The rest of the states lies in shells that aren't named, such as most elements' outer s, or in no orbital, as between the atoms. Most metals' empty p shells aren't projected on, so their neighbours' counts and shares take in part of that weight.", "These states are calculated without spin–orbit coupling, which would split In 5p."], "values": {"filled_shells": {"Rh 4d": {"electrons_per_atom": 8.5, "centre_eV": -2.26, "lower_mark_eV": -3.9, "upper_mark_eV": -1.0}, "In 5s": {"electrons_per_atom": 1.1, "centre_eV": -6.31, "lower_mark_eV": -8.6, "upper_mark_eV": -3.1}, "In 5p": {"electrons_per_atom": 2.2, "centre_eV": -3.36, "lower_mark_eV": -7.1, "upper_mark_eV": -0.6}}, "states_at_the_fermi_level_per_eV_per_atom": 0.35, "mean_states_per_eV_per_atom_in_ranges_from_the_fermi_level": {"−1.5 to 0 eV": 0.43, "−0.3 to 0 eV": 0.38, "0 to 0.3 eV": 0.33, "0 to 1.5 eV": 0.25}, "shares_at_the_fermi_level_percent": {"In 5p": 50, "Rh 4d": 38, "In 5s": 6, "the rest": 6}, "states_at_the_fermi_level_per_eV_per_atom_of_its_element": {"Rh 4d": 0.52, "In 5s": 0.045, "In 5p": 0.35}}, "structure": {"cell": {"a": 6.463}, "sites": [["Li", "4a", 0, 0, 0], ["Rh", "4b", 0.5, 0.5, 0.5], ["In", "8c", 0.25, 0.25, 0.25]], "relaxed_in": "r²SCAN", "starting_structure": "a calculated one from the Materials Project"}, "ground_state": {"method": "r²SCAN", "program": "our DFT code", "energy_above_hull_meV_per_atom": 0, "magnetic_order": "none"}, "notes_on_the_results": {"notes": ["Within 1.5 eV of the Fermi level the density of states, per eV and atom and averaged over about 0.1 eV, is highest (0.54) at the lower end of that range. Within 1.5 eV of the Fermi level it is lowest (0.15) at +1.40 eV."]}, "run_times": {"this_property": ["Our DFT code, r²SCAN single point with density of states (4 atoms, 10×10×10 k-mesh, 18×18×18 k-mesh for the density of states): 8 s on 4 vCPUs (AMD EPYC)."]}}